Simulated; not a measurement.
{"formula": "NaIO2F2", "space_group": "Cmcm", "property": "dielectric response", "method": {"name": "r²SCAN perturbation theory, at 0 K", "program": "dft", "known_error": "In our tests against measurements, in r²SCAN, electronic permittivities of main-group and closed-shell compounds were typically 4% too high (65 crystals), and static ones under 20 were 4% off (85, mostly measured at room temperature)."}, "notes": ["The indices and the reflectance, at normal incidence, hold well below the gap and above the vibrations, and the polarisability is by Clausius and Mossotti's relation. A single permittivity is a mean over directions, and the single index and the reflectance follow from the mean electronic permittivity. The principal indices are listed lowest first, and the birefringence is their spread.", "Tensors have x along a and y in the plane of a and b, and a Born tensor is that of the atom at its site's listed position, with a row for each direction of the field.", "The listed frequencies are harmonic, at Γ and transverse, with each degenerate set given once. Stability away from Γ wasn't calculated.", "The values leave out spin–orbit coupling.", "The remaining notes are on the crystal's structure and ground state.", "The gap of a halide in r²SCAN is typically 25 to 35% too narrow, by our tests."], "values": {"static_permittivity": 7.37, "electronic_permittivity": 2.6, "ionic_permittivity": 4.77, "refractive_index": 1.61, "principal_refractive_indices": [1.484, 1.584, 1.759], "birefringence": 0.275, "reflectance_below_the_gap": 0.055, "electronic_polarisability_Å3_per_formula_unit": 7.75, "static_permittivity_tensor": [[8.45, 0, 0], [0, 3.84, 0], [0, 0, 9.84]], "electronic_permittivity_tensor": [[2.51, 0, 0], [0, 2.2, 0], [0, 0, 3.09]], "born_charges_e": [{"site": "Na", "mean": 1.21, "tensor": [[1.3, 0, 0], [0, 1.25, 0.01], [0, 0.2, 1.07]]}, {"site": "I", "mean": 3.76, "tensor": [[4.33, 0, 0], [0, 2.14, 0], [0, 0, 4.82]]}, {"site": "O", "mean": -1.37, "tensor": [[-0.71, 0, 0], [0, -1.11, 0], [0, -0.56, -2.3]]}, {"site": "F", "mean": -1.11, "tensor": [[-2.11, -0.07, 0], [0.15, -0.59, 0], [0, 0, -0.64]]}], "infrared_active_frequencies_cm-1": [67, 125, 143, 163, 188, 208, 235, 237, 247, 323, 371, 393, 437, 808, 864], "permittivity_that_each_adds": [0.3, 1.54, 0.15, 1.01, 0.26, 0.02, 0.1, 0.0, 0.37, 0.01, 0.14, 0.67, 0.0, 0.19, 0.02], "other_optical_frequencies_cm-1": [43, 67, 91, 97, 118, 125, 173, 192, 243, 275, 287, 296, 320, 380, 396, 448, 828, 857], "highest_polar_longitudinal_frequency_cm-1": 884}, "structure": {"cell": {"a": 6.965, "b": 7.29, "c": 7.343}, "sites": [["Na", "4a", 0, 0, 0], ["I", "4c", 0, 0.464, 0.25], ["O", "8f", 0, 0.3112, 0.0606], ["F", "8g", 0.2073, 0.9642, 0.25]], "relaxed_in": "r²SCAN", "starting_structure": "a measured one from the Crystallography Open Database"}, "ground_state": {"method": "r²SCAN", "program": "dft", "energy_above_hull_meV_per_atom": 0, "magnetic_order": "none"}, "notes_on_the_results": {"notes": ["Of the 4.77 that the ions add to the mean permittivity, 1.54 comes from the vibration at 125 cm⁻¹ (kinetic energy 61% O and 34% Na), 1.01 from that at 163 cm⁻¹ (85% Na) and 0.67 from that at 393 cm⁻¹ (68% F and 30% I). The lowest vibration that adds 0.1 or more is at 67 cm⁻¹ (79% F and 19% O), and adds 0.30. The polar vibrations' mean frequency, weighted by what each adds and taken over inverse squares, is 143 cm⁻¹.", "The lowest optical vibration's kinetic energy is 69% F and 29% O, and the highest one's 91% O.", "The structure's symmetry forbids piezoelectricity."]}, "run_times": {"this_property": ["r²SCAN DFPT Γ-point phonons, permittivity and Born charges with their ground state (12 atoms, 75 k-points, further k-points of its own for the field's response): 22 s on 16 vCPUs (AMD EPYC)."]}}